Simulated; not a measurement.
{"fragment": "Ni(iPr-dad)", "formula": "NiC8H16N2", "abbreviations": {"iPr-dad": "1,4-diisopropyl-1,4-diazabutadiene, C8H16N2"}, "face": "NiSi₂(111)", "about": "Part of a network of reactions for the thermal atomic layer deposition of NiSi2 on itself. The slab was cut from the crystal at rev-vdW-DF2's lattice (a = 5.437 Å), and is 10.9 Å thick, with its lowest 50% of atoms held and Si outermost. In rev-vdW-DF2 it had the lowest surface energy of 18 endings of 9 low-index faces that aren't polar, each in its smallest cell, at chemical potentials midway between those of the film's equilibria with its two neighbouring solids. In rev-vdW-DF2's tests of this slab with Cl, CO and an adatom, a finer k-mesh than the energies' moved an energy of adsorption by up to 0.02 eV (2.5%), a wider cell (where the site was the same) by 0.009 eV (1.1%), and more held layers by 0.01 eV (1.2%), where the percentages are of those energies' mean size.", "method": "Plane-wave PAW DFT. rev-vdW-DF2 made the structures and vibrations, from starts that learned potentials proposed, and r²SCAN+rVV10, optB88-vdW and RPBE are single points on those structures. optB88-vdW is close kin to rev-vdW-DF2, so their agreement shows little, and RPBE has no dispersion, so it binds large fragments too weakly. A star marks what is adsorbed. Each fragment is alone in its cell on a clean face, where a film that grows is crowded and rough. Energies are electronic, with no zero-point energy unless they say so. The slab is Ni48Si96, with its lowest 72 atoms held, in a cell of 1.54 nm² by 30 Å, with a dipole correction. Its k-mesh is 2×2 shifted for structures and 2×2 shifted for energies, which are extrapolated from a Gaussian smearing of 0.2 eV. Each energy had a search for lower electronic states. rev-vdW-DF2's also tested for a magnet, and the other methods have spin only where it found one. Free molecules and solids were relaxed in rev-vdW-DF2 too, in cells and meshes of their own, and each method has one cutoff for them and the slab. Atoms count as bonded within 1.22 times the sum of their covalent radii plus 0.1 Å, and hollows of different stacking aren't told apart. Wavenumbers are with the slab held still, so by the reduced mass the stretch of a bond to one of its atoms is too low, by up to about half where that atom is much the lighter.", "search": "The learned potential PET-MAD relaxed 112 starts, which were made by docking it at random sites. It then tried 96 changes to the lowest. Another learned potential relaxed 144 more starts. DFT relaxed 3 of the proposed structures.", "known_errors": ["Against 9 binding energies of H, O and small molecules on Ru, Rh and Ir, derived from measurements, the mean absolute error was 0.33 eV (29% of the mean size) in rev-vdW-DF2, 0.49 (43%) in r²SCAN+rVV10, 0.33 (29%) in optB88-vdW and 0.29 (25%) in RPBE. In rev-vdW-DF2, all of them were too strong. RPBE's error is mostly that of NH₃ and two alkanes, which it binds too weakly or not at all. In rev-vdW-DF2, 7 differences between them of over 0.2 eV (0.61 on average) were 25% off, and 100% had the right sign. So rev-vdW-DF2 missed our pass mark (0.2 eV and 25%, with differences under 50% off and 85% right in sign). Trends between faces are barely tested. No measured case had a halogen, a precursor or a large ligand, or was on Mo or a compound.", "In all 26 whole reactions that were checked against tabulated enthalpies (of metal halides, carbonyls and RuO₄), all four methods put the way from the gaseous precursor to the film too far uphill, by a mean 1.6 to 1.9 eV a molecule (47% to 57% of the mean size). Their spread doesn't show this error, and how it's shared among the steps is unknown.", "A random 75 early fragments were searched again, about three times as hard and from another seed. In rev-vdW-DF2 that found a state over 0.1 eV lower (3% of a mean formation energy) in 6 of them, by at most 0.8 eV. The larger ones among them had had about 50 to 65 starts on PET-MAD, where later ones have 112."], "first_starts_that_became_something_else_on_PET-MAD": {"Ni(CH3CH(CH3)NCHCHNC(CH3)CH3)* + H*": 4, "NiH(CH3CH(CH3)NCHCNCH(CH3)CH3)*": 1, "NiH(CH3CH(CH3)NCHCHNC(CH3)CH3)*": 1}, "formation_energy_eV": {"reaction": "Ni(solid) + 8 CH4(g) + 2 NH3(g) → Ni(iPr-dad)* + 11 H2(g)", "rev-vdW-DF2": 5.65, "r²SCAN+rVV10": 6.44, "optB88-vdW": 5.49, "RPBE": 8.87, "range": "3.38 eV, 51% of their mean size (0.95 eV without RPBE)", "signs": "agree"}, "in_rev-vdW-DF2": {"bonded": "Ni to 2 Ni and 4 Si; N to 1 Si (×2)", "bonds_to_the_slab_Å": {"Ni1–Si(s)": [2.23, 2.36, 2.44, 2.44], "Ni1–Ni(s)": [2.58, 2.59], "N12–Si(s)": [1.86], "N17–Si(s)": [1.86]}, "own_bonds_Å": {"C2–C6": 1.53, "C6–C8": 1.52, "Ni1–N12": 2.08, "C6–N12": 1.5, "N12–C13": 1.43, "C13–C15": 1.34, "Ni1–N17": 2.09, "C15–N17": 1.43, "N17–C18": 1.5, "C18–C20": 1.53, "C18–C24": 1.52}, "bader_charge_e": -1.16, "bader_charges_e": {"Ni1": 0.1, "C2": 0.01, "C6": 0.3, "C8": 0.02, "N12": -1.33, "C13": 0.31, "C15": 0.31, "N17": -1.33, "C18": 0.3, "C20": 0.01, "C24": 0.02}, "work_function_eV": {"clean": 4.74, "with_it": 3.92}, "d_band_centre_of_the_bonded_atoms_when_clean_eV": -2.66, "largest_move_of_a_slab_atom_Å": 0.13, "poses_and_their_eV_above_it_on_the_structures_mesh": [["Ni to 2 Ni and 4 Si; N to 1 Si (×2)", 0.0], ["Ni to 3 Ni and 4 Si; N to 1 Si (×2)", 0.24], ["Ni to 3 Ni and 4 Si; N to 1 Si", 0.26]], "structure_Å": "Ni1 0.00 0.00 0.78; C2 1.37 -3.43 3.37; H3 0.84 -4.31 3.75; H4 1.86 -2.93 4.22; H5 2.15 -3.78 2.67; C6 0.37 -2.51 2.67; H7 -0.19 -3.11 1.93; C8 -0.63 -1.89 3.63; H9 -1.37 -1.29 3.09; H10 -1.16 -2.69 4.18; H11 -0.12 -1.25 4.37; N12 1.05 -1.44 1.85; C13 2.02 -0.67 2.56; H14 2.80 -1.22 3.11; C15 2.03 0.67 2.56; H16 2.81 1.21 3.11; N17 1.07 1.44 1.85; C18 0.41 2.53 2.65; H19 -0.13 3.14 1.90; C20 1.43 3.43 3.35; H21 0.92 4.33 3.72; H22 2.22 3.76 2.65; H23 1.90 2.93 4.21; C24 -0.61 1.95 3.62; H25 -1.37 1.36 3.07; H26 -1.12 2.77 4.15; H27 -0.13 1.30 4.36; Si(s) 0.24 -0.01 -1.57; Ni(s) -0.88 1.89 -0.76; Ni(s) -0.88 -1.90 -0.75; Si(s) 1.38 -1.89 0.08; Si(s) -2.12 -0.01 0.07; Si(s) 1.38 1.88 0.07"}, "run_times": ["a search for a fragment's poses with the learned potential PET-MAD (171 atoms): 1,567 s on 16 vCPUs (AMD EPYC).", "relaxations with a learned potential, and not DFT (171 atoms): 46 s on one shared H100.", "rev-vdW-DF2 relaxation of a slab, 4 runs (144 to 171 atoms): 56 to 542 s each on 16 vCPUs (AMD EPYC).", "rev-vdW-DF2 single point on a slab, with a search for lower electronic states, 3 runs (144 to 171 atoms): 43 to 532 s each on 16 vCPUs (AMD EPYC).", "r²SCAN+rVV10 single point on a slab, with a search for lower electronic states, 2 runs (144 to 171 atoms): 229 to 1,418 s each on 16 vCPUs (AMD EPYC, Intel Xeon).", "optB88-vdW single point on a slab, with a search for lower electronic states, 2 runs (144 to 171 atoms): 49 to 59 s each on 16 vCPUs (AMD EPYC).", "RPBE single point on a slab, with a search for lower electronic states, 2 runs (144 to 171 atoms): 35 to 77 s each on 16 vCPUs (AMD EPYC, Intel Xeon).", "rev-vdW-DF2 force constants of an adsorbate by finite differences in the DFT code, 5 runs (171 atoms): 1,002 to 4,070 s each on 16 vCPUs (AMD EPYC, Intel Xeon)."]}